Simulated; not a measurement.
{"material": "amorphous Si₇₂Y₂₈ oxynitride with 48% N", "nominal_atomic_percent": {"N": 28.8, "O": 31.2, "Si": 28.8, "Y": 11.2}, "how_its_cells_were_made": "The learned potential PET-MAD-S 1.6 cooled 6 melts of about 102 atoms (starting temperature 3700 to 4100 K) at 82 to 90 K/ps, with its pressure corrected to DFT's, to 45% of their starting temperature, and then to 300 K in a few ps. VASP, in r²SCAN+rVV10 without spin, then relaxed each glass's atoms and volume at 0 K. Springs kept the hot anions from pairing. So fast a quench leaves more disorder than a real glass has, and the composition may really crystallise or unmix.", "cell": "Number 4 of 6. One cell's values scatter about the glass's.", "atoms_in_the_cell": {"N": 29, "O": 31, "Si": 29, "Y": 11}, "structure": {"method": "A learned potential's quench, last relaxed in r²SCAN+rVV10 by our DFT code.", "cubic_cell_side_angstrom": 10.717, "positions_angstrom": {"N": [[6.85, 4.7, 2.18], [8.26, 5.21, 7.89], [10.09, 8.38, 9.41], [1.17, 8.94, 7.28], [1.13, 1.32, 8.09], [3.84, 8.97, 1.36], [4.27, 10.42, 3.61], [4.33, 6.15, 1.4], [3.63, 1.27, 1.8], [9.49, 10.29, 7.24], [10.19, 5.9, 3.01], [0.36, 8.44, 4.06], [0.24, 3.16, 3.56], [5.46, 4.63, 7.85], [2.88, 5.45, 8.52], [4.84, 3.56, 0.92], [5.98, 0.95, 10.46], [6.68, 5.34, 5.46], [3.8, 6.17, 5.94], [10.0, 2.1, 6.28], [9.88, 0.37, 3.6], [1.71, 5.13, 4.66], [3.66, 7.2, 3.7], [3.19, 2.2, 9.96], [1.48, 10.37, 2.37], [6.19, 7.8, 2.57], [9.63, 4.81, 5.47], [5.91, 0.5, 5.74], [6.55, 7.23, 7.83]], "O": [[3.48, 2.2, 4.45], [7.63, 10.01, 1.29], [1.99, 8.38, 10.18], [7.65, 3.49, 10.6], [3.63, 10.35, 9.75], [4.4, 4.58, 3.61], [3.02, 8.72, 5.72], [9.71, 7.4, 6.84], [4.52, 7.89, 9.61], [6.64, 5.9, 10.42], [3.28, 0.33, 6.77], [0.38, 5.5, 7.59], [2.15, 3.74, 1.27], [0.9, 3.71, 9.44], [8.43, 2.56, 4.27], [6.9, 9.08, 9.66], [5.15, 9.6, 7.76], [7.51, 2.73, 6.55], [5.79, 2.08, 3.42], [0.61, 1.69, 0.08], [7.11, 10.01, 3.81], [3.45, 3.6, 6.49], [5.56, 8.53, 5.26], [9.2, 2.18, 1.77], [5.07, 1.46, 8.16], [8.73, 8.12, 2.83], [1.35, 0.06, 5.2], [8.62, 0.51, 10.07], [0.06, 8.02, 1.25], [0.78, 6.09, 10.21], [9.05, 5.57, 0.46]], "Si": [[10.4, 0.97, 7.42], [0.15, 4.78, 4.08], [7.23, 10.51, 10.43], [4.88, 0.29, 7.03], [4.44, 1.04, 9.71], [2.15, 9.94, 6.4], [1.51, 2.12, 9.51], [4.31, 1.41, 3.35], [5.76, 8.41, 8.61], [4.19, 7.69, 5.24], [5.6, 10.02, 4.56], [3.29, 5.61, 4.3], [10.3, 8.85, 7.78], [8.87, 3.24, 5.76], [9.74, 2.04, 3.33], [3.85, 4.98, 7.24], [3.34, 2.73, 0.9], [6.7, 5.69, 7.12], [4.54, 7.59, 2.22], [1.3, 5.2, 8.91], [7.57, 4.95, 0.63], [9.57, 5.7, 6.97], [10.34, 7.57, 2.8], [0.54, 7.72, 10.43], [0.61, 10.13, 3.79], [7.35, 8.95, 2.53], [5.09, 4.8, 2.06], [3.48, 8.89, 10.43], [3.15, 10.32, 2.22]], "Y": [[8.24, 6.99, 9.43], [0.06, 3.94, 1.04], [6.8, 2.25, 1.51], [8.3, 0.43, 5.45], [4.52, 5.5, 10.06], [1.23, 7.23, 5.78], [5.5, 3.32, 5.34], [6.88, 3.0, 8.66], [10.19, 0.16, 0.99], [7.71, 6.11, 3.71], [1.73, 2.56, 5.56]]}}, "density": {"method": "The volume that VASP's r²SCAN+rVV10 gave after the learned potential's quench.", "known_error": "It was 4% from the measured density (root mean square) in 45 oxide glasses and dense films.", "g_per_cm3": 3.63}, "thermal_conductivity": {"method": "Calculated by the harmonic theory of Allen and Feldman, in r²SCAN+rVV10 without spin, by our plane-wave PAW DFT code. That relaxed the cell's atoms again at its volume, to 0.003 eV/Å, and found its force constants by perturbation theory, at 500 eV and Γ. They were interpolated to 4×4×4 wavevectors, with the long-ranged forces of the Born charges. A mode's diffusivity sums its couplings to the others by the heat flux, and we gave that sum's delta function a Gaussian's standard deviation of 1.5 meV, which is four spacings of the lower half of the modes. The modes have Bose–Einstein statistics, and the structure is frozen at every temperature. Anharmonicity, the long free paths of sound waves, any electrons' heat and a film's interfaces are left out.", "known_error": "It usually reads low, and it failed its check on films. For about 55 bulk oxide glasses at room temperature, it gave a median 0.8 of the measured value, and 0.65 to 1.1 for eight in ten. About a quarter of those were measured as diffusivities, which we multiplied by our own heat capacities. For 19 oxide and nitride films the median was 0.8 too, but that range was 0.5 to 1.6, and it predicted the changes between one laboratory's films no better than assuming none. In–Zn and In–Ga–Zn oxides read 0.45 to 0.75, and no oxide of Hf or Zr could be checked. Other temperatures are nearly unchecked, and the cold values can be much lower still, as Si₃N₄'s was at 100 K.", "at_300_k_w_per_m_k": 0.944, "along_x_y_and_z_at_300_k_w_per_m_k": [0.95, 0.909, 0.973], "by_temperature_w_per_m_k": {"100 K": 0.416, "150 K": 0.614, "200 K": 0.758, "250 K": 0.865, "300 K": 0.944, "400 K": 1.05, "500 K": 1.12, "600 K": 1.16}}, "dielectric_response": {"method": "Perturbation theory in r²SCAN+rVV10 by our DFT code, on a shifted 2×2×2 mesh, with the ions' part from the harmonic modes at Γ. One soft mode can dominate that part in a cell.", "known_error": "These weren't themselves checked against measurements. In 356 oxide cells both constants were a median 2% above those of a method in VASP, whose static constant erred by about 25% against measured oxides. That one was 1.6 to 1.8 times too high for five of nine films with much La or Zr, and only 0.4 to 0.6 of the four highest measured constants, those of Nb₂O₅, SrTa₂O₆, LaLuO₃ and a bismuth borate.", "electronic_dielectric_constant": 3.71, "static_dielectric_constant": 10.8, "mean_born_charges_e": {"N": -2.43, "O": -2.09, "Si": 3.26, "Y": 3.69}}, "run_times": ["r²SCAN+rVV10 relaxation, perturbation theory with a field and Allen–Feldman sums in our DFT code (100 atoms): 382 s on 16 vCPUs (AMD EPYC)."]}